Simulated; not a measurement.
{"guest": "N", "face": "W(110)", "about": "N on the face and between the atoms under it. That bears on whether it gathers at the face of a growing film of W, or is buried in it.", "coverage": "6 N atoms in the cell, or 10.5 on each nm². One goes under the face while the others stay on their sites.", "method": "Plane-wave PAW DFT in VASP 6.6.1, with its usual datasets at 450 eV. rev-vdW-DF2 made the structures, from the proposals of the learned potential PET-MAD. RPBE, BEEF-vdW and r²SCAN+rVV10 are single points on those, with all lengths scaled to each one's own lattice. The face is an ideal one, in a small cell with no other defect, and energies are electronic unless they say otherwise. The slab is W48, 11.1 Å thick with its lowest 16 atoms held, in a cell of 0.57 nm² by 24.7 Å. Its k-mesh is 3×3 for structures and 5×5 for energies, which are extrapolated from a Gaussian smearing of 0.2 eV, and have a dipole correction. The slab's runs have no spin, and each state was tested for a magnet from one start in rev-vdW-DF2. Against rev-vdW-DF2's, lengths are +0.8% in RPBE, +0.5% in BEEF-vdW, -0.1% in r²SCAN+rVV10. A depth is measured from the surface that a ball of radius 4 Å traces as it rolls over the film's nuclei. An atom is on the face where that is negative, shallow down to 2.15 Å, and deep from there to 4.3 Å.", "search": "PET-MAD relaxed 64 layers on the lone atom's sites, and DFT 3 of them. The layer is the lowest whose atoms all stay apart and on the face. The atom that goes under is PET-MAD's most weakly bound, among those whose removal moves no other by over 0.9 Å, if there are any. PET-MAD relaxed 392 starts of that atom, on the face and under it, and found 61 minima that leave the other atoms on their sites. DFT relaxed the lowest few of each zone, and also started in up to three shallow holes where PET-MAD has no minimum. A zone's state is the lowest that ended there. Any structure in which whole planes of the film had slid was set aside, even if lower, since these values are for the unfaulted film. PET-MAD then tried 96 bands between near minima, and 48 pushes of the atom. A top is the highest saddle that DFT converged on the lowest route that was found between two states, and was followed down on both sides. A route may begin at any site on the face whose depth is less than −0.8 Å, since moves along the face are taken to be easier. A lower state or route may exist, and a hop this near the face needn't have the bulk's barrier. Last, as a test, each buried state with a film atom over 0.6 Å off its clean site was shaken at random, by about 0.08 Å an atom, and relaxed again. One such shake can miss an unstable state.", "known_errors": ["Our check against measurements, mostly quoted ones, had only lone atoms in pure metals, with no halogen and only two on a lattice site. It added the interstitials' zero-point energies. For the deepest H's energy against the enthalpy of solution in the bulk, in 14 cases (H), rev-vdW-DF2 was off by a mean 0.11 eV (24% of their mean size), and by 21% in the changes between them, which met our mark. The first figure is 42% in RPBE, 52% in BEEF-vdW and 23% in r²SCAN+rVV10. For the face's state against the deepest, beside the enthalpy of segregation, in 15 cases (C, S, Si and H), rev-vdW-DF2 was off by a mean 0.29 eV (23% of their mean size), and by 56% in the changes between them, which missed our mark. The first figure is 25% in RPBE, 25% in BEEF-vdW and 30% in r²SCAN+rVV10. Those on a lattice site were off by 0.70 eV (50%) and 0.75 eV (79%), against measurements that we had marked beforehand as weak.", "For the barriers against measured ones, most of which are of diffusion in the bulk and were set beside the inner hop's, in 15 cases (C, H, N and O), rev-vdW-DF2 was off by a mean 0.24 eV (18% of their mean size), and by 34% in the changes between them, which missed our mark. The first figure is 17% in RPBE, 19% in BEEF-vdW and 19% in r²SCAN+rVV10.", "In random samples, the differences between a case's states and tops moved by a mean 0.01 eV (1% of their mean size) and at most 0.10 eV, in 174 cases, with two more k-points each way in rev-vdW-DF2. Lone atoms' formation energies then moved by a mean 0.01 eV (1% of their mean size) and at most 0.14 eV, in 171 cases. The Bader charges' grid wasn't tested.", "Our DFT code, a second code with its own datasets, differed on the energies between states and tops by a mean 0.02 eV (1% of their mean size) and at most 0.14 eV, in 122 cases, and in r²SCAN+rVV10 by a mean 0.02 eV (1% of their mean size) and at most 0.15 eV, in 122 cases. It didn't repeat the formation energies.", "On lattice sites, a larger slab moved those differences in rev-vdW-DF2 by a mean 0.11 eV (13% of their mean size) and at most 0.53 eV, in 18 cases, and the formation energies by a mean 0.09 eV (5% of their mean size) and at most 0.59 eV, in 20 cases.", "Between the atoms, a larger slab moved those differences in rev-vdW-DF2 by a mean 0.08 eV (4% of their mean size) and at most 0.37 eV, in 9 cases, and the formation energies by a mean 0.05 eV (4% of their mean size) and at most 0.20 eV, in 9 cases.", "With three times the starts, on the same potential, 1 of 119 states and 1 of 15 tops were new or over 0.05 eV lower."], "states": {"on the face": {"mean_formation_energy_eV": {"from": "NH3 less 3/2 H2, in the gas", "rev-vdW-DF2": -0.66, "RPBE": -0.28, "BEEF-vdW": -0.54, "r²SCAN+rVV10": -0.61, "range": "0.38 eV, 73% of their mean size", "signs": "agree"}, "in_rev-vdW-DF2": {"depth_Å": -1.47, "height_over_the_clean_face's_outermost_atoms_Å": 1.26, "nearest_neighbours_Å": {"W": [1.93, 2.0, 2.06]}, "nearest_other_guest_Å": 2.76, "bader_charge_e": -1.14, "largest_move_of_a_film_atom_Å": 0.25, "strain_energy_of_the_film_without_its_guests_on_the_structures_mesh_eV": 1.11, "wavenumbers_cm-1": "428 535 642", "it_and_its_neighbours_Å": "N 0.00 0.00 1.26; W -1.52 0.31 0.11; W 1.00 -1.35 0.17; W 0.88 1.42 0.04; N -0.04 -2.78 1.16; N 2.68 -1.62 1.22; N -0.10 2.75 1.16; N -3.04 1.29 0.94; N -2.67 -3.61 1.26"}}, "shallow": {"energy_over_that_on_the_face_eV": {"rev-vdW-DF2": 0.48, "RPBE": 0.79, "BEEF-vdW": 0.76, "r²SCAN+rVV10": 0.67, "range": "0.31 eV, 46% of their mean size", "signs": "agree"}, "in_rev-vdW-DF2": {"depth_Å": 0.96, "height_over_the_clean_face's_outermost_atoms_Å": -0.92, "nearest_neighbours_Å": {"W": [1.98, 2.04, 2.13, 2.15, 2.2, 2.24]}, "nearest_other_guest_Å": 2.78, "bader_charge_e": -1.52, "largest_move_of_a_film_atom_Å": 0.81, "strain_energy_of_the_film_without_its_guests_on_the_structures_mesh_eV": 2.86, "wavenumbers_cm-1": "472 475 755", "it_and_its_neighbours_Å": "N 0.00 0.00 -0.92; W 0.37 0.97 0.77; W -0.88 -1.19 -2.31; W 1.77 -0.10 -2.09; W 0.51 -1.81 0.11; W -0.80 1.69 -2.08; W -2.04 -0.12 -0.01; N 2.11 3.11 1.16; N -0.44 -3.13 1.20; N -3.44 0.66 1.07; N 1.54 -0.56 1.32; N -0.61 2.43 1.51"}}, "deep": {"energy_over_that_on_the_face_eV": {"rev-vdW-DF2": 1.33, "RPBE": 1.61, "BEEF-vdW": 1.63, "r²SCAN+rVV10": 1.55, "range": "0.30 eV, 20% of their mean size", "signs": "agree"}, "in_rev-vdW-DF2": {"depth_Å": 3.14, "height_over_the_clean_face's_outermost_atoms_Å": -3.2, "nearest_neighbours_Å": {"W": [1.96, 1.97, 2.19, 2.2, 2.2, 2.2]}, "nearest_other_guest_Å": 4.59, "bader_charge_e": -1.54, "largest_move_of_a_film_atom_Å": 0.53, "strain_energy_of_the_film_without_its_guests_on_the_structures_mesh_eV": 2.87, "wavenumbers_cm-1": "417 433 846", "it_and_its_neighbours_Å": "N 0.00 0.00 -3.20; W -0.82 -1.12 -1.82; W 0.82 1.14 -4.58; W -1.86 0.06 -4.36; W 1.91 0.02 -2.12; W -0.58 1.82 -2.12; W 0.68 -1.74 -4.36; N -2.92 -1.34 1.27; N -0.23 -0.24 1.37; N -0.41 -3.37 1.27; N 1.89 2.64 1.10; N 2.27 -2.32 1.33"}}}, "barriers": {"rates": "By transition-state theory for one atom, at kT/h over the highest in free energy of the top and the two states, with no tunnelling or count of equivalent paths. Only that atom vibrates, harmonically and as in rev-vdW-DF2, with modes under 50 cm⁻¹ raised to that. At a top it has the two modes across its own motion.", "°C": [200, 300, 400], "from the face to the shallow state": {"route": "PET-MAD's route has 1 saddle. DFT tried the tops of 2 routes.", "inward": {"barrier_eV": {"rev-vdW-DF2": 1.73, "RPBE": 1.93, "BEEF-vdW": 1.93, "r²SCAN+rVV10": 1.95, "range": "0.22 eV, 12% of their mean size"}, "rev-vdW-DF2_zero_point_change_to_the_top_eV": -0.01, "rev-vdW-DF2_prefactor_at_300_°C_per_s": "7.0e+12", "log10_rate_constant_per_s": {"rev-vdW-DF2": [-5.4, -2.2, 0.0], "RPBE": [-7.6, -4.0, -1.5], "BEEF-vdW": [-7.6, -4.0, -1.5], "r²SCAN+rVV10": [-7.8, -4.2, -1.7], "range": [2.4, 2.0, 1.7]}}, "outward": {"barrier_eV": {"rev-vdW-DF2": 1.24, "RPBE": 1.14, "BEEF-vdW": 1.17, "r²SCAN+rVV10": 1.29, "range": "0.15 eV, 12% of their mean size"}, "rev-vdW-DF2_zero_point_change_to_the_top_eV": -0.02, "rev-vdW-DF2_prefactor_at_300_°C_per_s": "7.4e+12", "log10_rate_constant_per_s": {"rev-vdW-DF2": [-0.2, 2.1, 3.7], "RPBE": [0.9, 3.0, 4.5], "BEEF-vdW": [0.6, 2.8, 4.3], "r²SCAN+rVV10": [-0.7, 1.7, 3.4], "range": [1.6, 1.3, 1.1]}}, "top_in_rev-vdW-DF2": {"depth_Å": 0.42, "height_over_the_clean_face's_outermost_atoms_Å": -0.52, "nearest_neighbours_Å": {"W": [1.92, 1.99, 2.09, 2.09]}, "nearest_other_guest_Å": 2.78, "bader_charge_e": -1.43, "largest_move_of_a_film_atom_Å": 0.72, "strain_energy_of_the_film_without_its_guests_on_the_structures_mesh_eV": 3.33, "wavenumbers_cm-1": "559 839", "it_and_its_neighbours_Å": "N 0.00 0.00 -0.52; W 1.05 -1.18 0.58; W -0.70 -0.30 -2.36; W 0.76 1.68 0.48; W -1.90 0.75 -0.05; N -2.77 -3.21 1.14; N -0.13 -2.45 1.36; N -3.17 1.71 1.11; N 1.89 0.31 1.50; N -0.20 3.09 1.32"}, "minima_on_its_two_sides_in_rev-vdW-DF2": {"outer": {"is": "with a further guest on another site", "depth_Å": -0.58, "eV_against_the_top_on_the_structures_mesh": -0.92}, "inner": {"is": "shallow", "depth_Å": 0.96, "eV_against_the_top_on_the_structures_mesh": -1.21}}}, "from the shallow state to the deep state": {"route": "PET-MAD's route has 10 saddles, of which DFT tried the highest 4. DFT tried the tops of 2 routes.", "inward": {"barrier_eV": {"rev-vdW-DF2": 2.09, "RPBE": 2.0, "BEEF-vdW": 2.06, "r²SCAN+rVV10": 2.23, "range": "0.23 eV, 11% of their mean size"}, "rev-vdW-DF2_zero_point_change_to_the_top_eV": -0.02, "rev-vdW-DF2_prefactor_at_300_°C_per_s": "7.3e+12", "log10_rate_constant_per_s": {"rev-vdW-DF2": [-9.2, -5.3, -2.6], "RPBE": [-8.2, -4.5, -1.9], "BEEF-vdW": [-8.9, -5.1, -2.4], "r²SCAN+rVV10": [-10.7, -6.6, -3.7], "range": [2.5, 2.1, 1.8]}}, "outward": {"barrier_eV": {"rev-vdW-DF2": 1.24, "RPBE": 1.18, "BEEF-vdW": 1.2, "r²SCAN+rVV10": 1.35, "range": "0.17 eV, 14% of their mean size"}, "rev-vdW-DF2_zero_point_change_to_the_top_eV": -0.02, "rev-vdW-DF2_prefactor_at_300_°C_per_s": "6.8e+12", "log10_rate_constant_per_s": {"rev-vdW-DF2": [-0.2, 2.1, 3.7], "RPBE": [0.5, 2.7, 4.2], "BEEF-vdW": [0.2, 2.5, 4.0], "r²SCAN+rVV10": [-1.4, 1.1, 2.9], "range": [1.9, 1.6, 1.3]}}, "top_in_rev-vdW-DF2": {"depth_Å": 2.47, "height_over_the_clean_face's_outermost_atoms_Å": -2.61, "nearest_neighbours_Å": {"W": [1.95, 1.96, 1.97, 2.01]}, "nearest_other_guest_Å": 3.99, "bader_charge_e": -1.41, "largest_move_of_a_film_atom_Å": 0.35, "strain_energy_of_the_film_without_its_guests_on_the_structures_mesh_eV": 2.67, "wavenumbers_cm-1": "631 731", "it_and_its_neighbours_Å": "N 0.00 0.00 -2.61; W -1.10 1.54 -2.14; W 1.83 -0.55 -2.18; W -1.11 -1.50 -1.97; W 0.38 0.55 -4.50; N 1.97 -2.76 1.25; N -3.12 -1.66 1.28; N 1.81 2.50 1.22; N -1.01 1.29 1.03; N -0.72 -3.60 1.33"}, "minima_on_its_two_sides_in_rev-vdW-DF2": {"outer": {"is": "shallow", "depth_Å": 1.98, "eV_against_the_top_on_the_structures_mesh": -0.75}, "inner": {"is": "deep", "depth_Å": 3.06, "eV_against_the_top_on_the_structures_mesh": -1.08}}}}, "run_times": ["rev-vdW-DF2 single points on a crystal at several volumes in VASP (1 atoms): 403 s on 16 vCPUs (AMD EPYC).", "RPBE single points on a crystal at several volumes in VASP (1 atoms): 21 s on 16 vCPUs (AMD EPYC).", "BEEF-vdW single points on a crystal at several volumes in VASP (1 atoms): 228 s on 16 vCPUs (Intel Xeon).", "r²SCAN+rVV10 single points on a crystal at several volumes in VASP (1 atoms): 94 s on 16 vCPUs (AMD EPYC).", "a search with the learned potential PET-MAD, 12 runs (48 to 54 atoms): 27 to 3,741 s each on 16 vCPUs (AMD EPYC, Intel Xeon).", "rev-vdW-DF2 relaxation of a slab in VASP, with the learned potential PET-MAD choosing the steps, 24 runs (48 to 54 atoms): 594 to 2,799 s each on 16 vCPUs (AMD EPYC, Intel Xeon).", "rev-vdW-DF2 single point on a slab in VASP, with Bader's charges by critic2, 11 runs (48 to 54 atoms): 610 to 1,300 s each on 16 vCPUs (AMD EPYC, Intel Xeon).", "RPBE, BEEF-vdW and r²SCAN+rVV10 single points on a slab in VASP, 9 runs (48 to 54 atoms): 2,260 to 6,636 s each on 16 vCPUs (AMD EPYC, Intel Xeon).", "rev-vdW-DF2 test for spin in VASP (48 atoms): 1,117 s on 16 vCPUs (AMD EPYC).", "rev-vdW-DF2 test for spin, force constants of a guest, and single point without it in VASP, 8 runs (54 atoms): 1,843 to 3,247 s each on 16 vCPUs (AMD EPYC, Intel Xeon).", "rev-vdW-DF2 search for a saddle in VASP, with the learned potential PET-MAD choosing the steps, 16 runs (54 atoms): 1,752 to 4,412 s each on 16 vCPUs (AMD EPYC, Intel Xeon).", "rev-vdW-DF2 relaxations from a saddle's two sides in VASP, with the learned potential PET-MAD choosing the steps, 4 runs (54 atoms): 3,450 to 5,794 s each on 16 vCPUs (AMD EPYC).", "rev-vdW-DF2 band between two minima in VASP, with the learned potential PET-MAD choosing the steps, 2 runs (54 atoms): 16,740 to 19,935 s each on 32 vCPUs (AMD EPYC).", "rev-vdW-DF2 relaxation of a molecule, and its single points in four functionals, in VASP, 2 runs (2 to 4 atoms): 132 to 197 s each on 16 vCPUs (AMD EPYC, Intel Xeon)."]}